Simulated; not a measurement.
{"material": "amorphous SiO₂/largely crystalline HfO₂ with an oxide layer of 50% B and 50% Y", "family": "dipole layers between amorphous silica and largely crystalline hafnia", "design": {"dopant": "B", "codopant": "Y", "share": 50}, "added_cations_1e14_per_cm2": {"B": 3.63, "Y": 3.63}, "method": "Learned potentials made this structure. NEP89 quenched the two films, and PET-MAD relaxed them, and then, with every mass set to 25 u, melted the middle of the stack at 5000 K, held it at 3200 K for 4.5 ps, cooled it to 1400 K in 9 ps and then to 100 K, and relaxed it. r²SCAN at 500 eV (PAW, Γ point, dipole correction) then relaxed it for up to 12 steps, towards 0.12 eV/Å. Atoms tagged 0 stayed where the potentials put them, and those tagged 2 moved as one body. The undoped stacks' and crystalline oxides' values were calculated beforehand in the DFT code, with the same PAW files. A threshold shift is the vacuum step of a blank, which is the same stack with a layer of HfO₂, less this stack's.", "check_against_measurements": "This method missed its check: for six elements, differences between mean shifts were 0.32 V off, where 0.25 was allowed and predicting no change gives 0.44. That supports a large change's direction, and not its size. The other quantities are unchecked. No measured shift was compared for B. Measured with Y alone, in other stacks: −0.14 V for 0.1 nm of its oxide, and −0.22 V for 0.7 nm (Zheng et al., IEEE Transactions on Electron Devices, 2022).", "limits": "There is no silicon channel, gate metal or fixed charge, and the layer was put at the interface by hand. The potentials have no explicit long-range electrostatics. PET-MAD's energies favour large dipoles more than r²SCAN's do, so it probably exaggerates differences between layers. The slab's free faces can set its gap. The melt's height is fixed by an assumed volume for each oxide, which the added thickness mostly repeats.", "note": "This is one small glass. Its step scatters from glass to glass by 0.6 to 1.2 V, depending on the layer, so only the mean of many is a prediction. A state's shares are as the DFT code divides it among the atoms, and another division would give other shares.", "zero_of_the_shifts": "The blank only adds HfO₂ to HfO₂, which should shift nothing, yet its vacuum step lies 0.26 ± 0.05 V from that of the stack with no layer, for an unknown cause. So the zero of these shifts is unsure by about that much, and those from the blank were mostly more negative than the measured ones. This layer's mean shift is negative from the blank and positive from the stack with no layer, so the calculation doesn't show which way it moves a threshold.", "threshold_shift_of_all_cells_V": {"mean": -0.194, "standard_error": 0.08, "cells": 128, "mean_from_the_stack_with_no_layer": 0.071}, "r2SCAN": {"vacuum_step_hafnia_less_silica_eV": -0.477, "slab_gap_eV": 3.901, "highest_filled_state_shares": {"O": 0.96, "Si": 0.0, "Hf": 0.04, "B": 0.0, "Y": 0.0}, "lowest_empty_state_shares": {"O": 0.46, "Si": 0.0, "Hf": 0.44, "B": 0.0, "Y": 0.09}, "threshold_shift_V": -1.199, "largest_force_left_eV_per_angstrom": 0.365, "dopants": {"B": {"effective_coordination_number": 2.95, "oxygen_bond_angstrom": 1.365, "share_of_its_oxygens_on_Si": 0.25, "share_of_its_oxygens_on_Hf": 0.67}, "Y": {"effective_coordination_number": 5.2, "oxygen_bond_angstrom": 2.233, "share_of_its_oxygens_on_Si": 0.16, "share_of_its_oxygens_on_Hf": 0.84}}, "Si_O_Si_bridges": 44, "oxygens_on_one_Si": 9, "O_O_bonds": 0}, "structure_from_the_learned_potentials": {"cell_angstrom": [10.5, 10.5, 29.0], "elements": "O O O O Si O O Si Si Si O O Si O O O O Si Si O O O O O Si Si O Si O O O O O Si Si Si O Si Si Si Si O O O O O O Si O O O O O O O O O O Si Si Si O O Si O O Si O O O Si O O O Hf O O Hf O O O Hf O O Hf O Hf Hf O O O O Hf Hf Hf O O O Hf Hf O O O O O O O Hf Hf Hf Hf O O Hf Hf O O O O Hf O O Hf Hf O Hf O Hf O O O Hf O O O O O O Hf O O O O O O B O O O O Y O B O Y O B O O B O Y Y O", "tags": "01001011111001110110111010011010100000000111001001101010000100000110111021211212122221222112111221122222221111111222111112112112121212122222121111111111111111111111", "positions_angstrom": [[6.782, 2.084, 7.485], [9.288, 8.506, 10.612], [2.41, 1.189, 8.283], [6.141, 0.869, 5.246], [4.566, 7.947, 16.575], [6.708, 7.78, 6.514], [5.118, 7.568, 12.172], [0.024, 2.169, 10.91], [10.132, 5.173, 9.749], [6.42, 8.398, 11.733], [0.954, 5.432, 12.846], [4.824, 8.987, 5.366], [7.979, 6.825, 6.932], [8.268, 4.644, 13.019], [4.435, 6.263, 9.939], [0.678, 6.231, 10.404], [10.348, 5.186, 8.167], [2.38, 0.462, 9.726], [8.338, 7.429, 9.83], [9.706, 1.882, 7.888], [1.466, 1.426, 10.657], [9.456, 10.192, 12.851], [8.692, 5.862, 10.175], [5.014, 4.557, 7.682], [5.197, 0.707, 11.007], [10.426, 5.354, 6.552], [1.465, 5.712, 6.1], [1.049, 6.722, 11.888], [1.983, 9.416, 9.396], [2.702, 5.34, 8.378], [10.356, 3.66, 10.255], [10.083, 3.88, 5.995], [10.294, 2.424, 12.485], [9.359, 0.531, 8.722], [7.016, 2.098, 5.872], [4.957, 0.007, 5.974], [5.346, 5.989, 5.424], [6.513, 0.741, 8.342], [1.21, 9.049, 8.006], [5.143, 7.518, 6.034], [9.977, 2.309, 6.341], [6.831, 7.893, 10.247], [7.648, 2.441, 12.383], [2.537, 7.394, 11.74], [9.336, 6.486, 6.056], [7.905, 10.429, 8.361], [3.793, 0.208, 10.436], [2.366, 6.455, 7.251], [0.948, 1.643, 6.006], [5.833, 9.945, 11.851], [6.159, 1.163, 9.83], [7.331, 5.355, 7.121], [0.062, 7.796, 12.685], [8.602, 1.874, 5.532], [4.182, 3.737, 10.21], [1.222, 7.476, 7.796], [6.362, 3.542, 5.472], [3.753, 7.246, 6.897], [2.174, 0.802, 6.686], [3.983, 6.686, 11.442], [5.979, 4.816, 6.402], [10.334, 9.829, 8.281], [5.356, 10.391, 7.571], [4.13, 4.898, 8.999], [1.809, 9.721, 6.658], [3.834, 5.299, 12.278], [4.626, 3.556, 11.88], [3.577, 0.885, 5.866], [9.475, 1.089, 10.244], [10.215, 5.524, 15.424], [9.279, 8.735, 12.238], [8.545, 7.534, 8.252], [7.669, 5.524, 21.928], [9.375, 1.664, 20.117], [2.418, 6.644, 22.225], [9.384, 4.21, 19.808], [7.312, 2.478, 15.236], [9.42, 1.392, 22.226], [1.144, 1.114, 18.247], [7.667, 8.051, 21.736], [9.47, 6.896, 20.011], [4.168, 4.06, 23.325], [4.159, 2.803, 21.742], [5.918, 8.016, 23.688], [2.417, 1.395, 22.226], [0.986, 6.34, 17.763], [5.92, 6.642, 22.22], [4.167, 9.309, 23.322], [2.42, 5.21, 23.754], [9.816, 2.7, 14.866], [4.343, 9.398, 17.406], [0.665, 8.05, 21.738], [7.889, 8.13, 19.576], [8.751, 1.391, 13.621], [4.141, 2.91, 19.534], [5.921, 5.208, 23.748], [0.666, 2.801, 21.743], [6.421, 6.734, 19.783], [2.57, 10.457, 17.06], [5.919, 1.393, 22.224], [9.419, 2.765, 23.696], [2.415, 8.017, 23.694], [5.918, 10.457, 23.751], [2.419, 10.459, 23.752], [4.167, 0.278, 21.932], [7.667, 2.8, 21.74], [5.741, 1.467, 19.996], [6.089, 5.456, 18.283], [7.748, 3.0, 19.679], [8.807, 2.41, 16.644], [9.494, 9.383, 17.206], [2.22, 3.963, 19.396], [7.452, 1.766, 18.044], [0.668, 9.306, 23.323], [7.669, 9.305, 23.321], [9.419, 10.455, 23.753], [5.759, 6.989, 17.053], [2.301, 1.587, 20.177], [0.926, 9.048, 16.768], [10.036, 4.389, 13.799], [7.649, 4.351, 17.709], [7.669, 0.276, 21.934], [2.696, 5.72, 18.514], [0.416, 2.861, 19.538], [9.417, 8.014, 23.691], [5.791, 0.514, 18.135], [3.212, 7.089, 16.945], [7.67, 4.059, 23.321], [6.946, 9.507, 18.52], [9.417, 5.208, 23.75], [9.042, 0.49, 16.11], [0.669, 4.057, 23.327], [4.308, 4.55, 18.07], [5.917, 2.768, 23.692], [5.949, 3.98, 19.8], [0.669, 0.274, 21.933], [0.67, 5.523, 21.934], [2.417, 2.767, 23.698], [9.42, 6.642, 22.221], [4.16, 8.053, 21.738], [2.257, 9.829, 19.297], [4.167, 5.526, 21.933], [3.898, 1.473, 18.084], [4.58, 8.384, 15.027], [2.876, 0.331, 15.238], [1.877, 0.608, 19.317], [7.748, 8.239, 12.66], [9.601, 9.485, 19.129], [4.9, 1.888, 12.025], [6.117, 4.223, 12.062], [1.496, 6.779, 15.521], [5.665, 0.879, 16.061], [3.425, 4.764, 13.576], [2.513, 6.789, 20.075], [4.68, 10.311, 14.229], [6.882, 0.467, 14.141], [6.624, 1.306, 15.198], [3.753, 3.449, 13.365], [8.642, 7.594, 17.531], [7.342, 3.765, 12.479], [2.935, 5.436, 14.599], [0.841, 8.157, 19.571], [9.51, 5.535, 17.934], [10.264, 3.336, 17.632]]}, "structure_after_r2SCAN": {"cell_angstrom": [10.5, 10.5, 29.0], "elements": "O O O O Si O O Si Si Si O O Si O O O O Si Si O O O O O Si Si O Si O O O O O Si Si Si O Si Si Si Si O O O O O O Si O O O O O O O O O O Si Si Si O O Si O O Si O O O Si O O O Hf O O Hf O O O Hf O O Hf O Hf Hf O O O O Hf Hf Hf O O O Hf Hf O O O O O O O Hf Hf Hf Hf O O Hf Hf O O O O Hf O O Hf Hf O Hf O Hf O O O Hf O O O O O O Hf O O O O O O B O O O O Y O B O Y O B O O B O Y Y O", "tags": "01001011111001110110111010011010100000000111001001101010000100000110111021211212122221222112111221122222221111111222111112112112121212122222121111111111111111111111", "positions_angstrom": [[6.782, 2.084, 7.485], [9.266, 8.307, 10.609], [2.41, 1.189, 8.283], [6.141, 0.869, 5.246], [5.383, 6.514, 16.997], [6.708, 7.78, 6.514], [5.023, 7.762, 12.138], [0.051, 2.037, 10.931], [10.144, 5.019, 9.745], [6.445, 8.344, 11.553], [0.913, 5.027, 12.906], [4.824, 8.987, 5.366], [7.979, 6.825, 6.932], [8.373, 4.134, 13.432], [4.374, 6.301, 9.936], [0.704, 5.983, 10.486], [10.348, 5.186, 8.167], [2.442, 0.422, 9.722], [8.34, 7.248, 9.799], [9.706, 1.882, 7.888], [1.512, 1.35, 10.674], [9.558, 9.854, 12.838], [8.687, 5.688, 10.127], [5.014, 4.557, 7.682], [5.267, 0.673, 10.965], [10.426, 5.354, 6.552], [1.465, 5.712, 6.1], [1.004, 6.366, 12.021], [2.02, 9.389, 9.375], [2.702, 5.34, 8.378], [10.349, 3.499, 10.239], [10.083, 3.88, 5.995], [10.276, 2.186, 12.515], [9.359, 0.531, 8.722], [7.016, 2.098, 5.872], [4.957, 0.007, 5.974], [5.346, 5.989, 5.424], [6.513, 0.741, 8.342], [1.21, 9.049, 8.006], [5.143, 7.518, 6.034], [9.977, 2.309, 6.341], [6.793, 7.628, 10.161], [7.564, 2.08, 12.589], [2.467, 7.118, 11.886], [9.336, 6.486, 6.056], [7.905, 10.429, 8.361], [3.865, 0.14, 10.398], [2.366, 6.455, 7.251], [0.948, 1.643, 6.006], [6.136, 9.918, 11.525], [6.128, 1.279, 9.768], [7.331, 5.355, 7.121], [-0.086, 7.378, 12.708], [8.602, 1.874, 5.532], [4.272, 3.769, 10.21], [1.222, 7.476, 7.796], [6.362, 3.542, 5.472], [3.753, 7.246, 6.897], [2.174, 0.802, 6.686], [3.966, 6.676, 11.458], [5.979, 4.816, 6.402], [10.334, 9.829, 8.281], [5.356, 10.391, 7.571], [4.13, 4.898, 8.999], [1.809, 9.721, 6.658], [4.238, 5.356, 12.334], [4.766, 3.476, 11.839], [3.577, 0.885, 5.866], [9.48, 0.993, 10.265], [10.71, 4.614, 15.778], [9.262, 8.417, 12.24], [8.545, 7.534, 8.252], [8.494, 4.075, 22.267], [10.164, 0.265, 20.421], [3.242, 5.194, 22.563], [10.165, 2.806, 20.115], [7.786, 1.216, 15.6], [10.244, -0.058, 22.564], [1.918, -0.272, 18.671], [8.491, 6.601, 22.074], [10.228, 5.463, 20.347], [4.992, 2.61, 23.663], [4.984, 1.354, 22.08], [6.742, 6.566, 24.026], [3.241, -0.055, 22.565], [1.732, 4.972, 18.194], [6.744, 5.192, 22.558], [4.991, 7.859, 23.661], [3.244, 3.76, 24.093], [10.015, 1.988, 14.971], [5.159, 7.966, 17.826], [1.489, 6.6, 22.077], [8.705, 6.746, 19.985], [8.759, 0.974, 13.637], [4.939, 1.483, 19.897], [6.745, 3.758, 24.087], [1.49, 1.351, 22.082], [7.217, 5.345, 20.208], [3.398, 9.064, 17.509], [6.743, -0.057, 22.563], [10.243, 1.315, 24.035], [3.24, 6.567, 24.033], [6.742, 9.007, 24.09], [3.243, 9.009, 24.091], [4.992, -1.172, 22.271], [8.492, 1.351, 22.079], [6.538, 0.002, 20.305], [6.848, 4.019, 18.756], [8.56, 1.57, 20.018], [9.507, 1.222, 16.844], [10.132, 8.29, 17.862], [2.99, 2.544, 19.727], [8.169, 0.475, 18.307], [1.492, 7.856, 23.662], [8.493, 7.855, 23.66], [10.243, 9.005, 24.091], [6.532, 5.567, 17.576], [3.18, 0.18, 20.534], [1.606, 7.788, 17.402], [10.233, 3.824, 14.015], [8.401, 3.024, 18.043], [8.493, -1.174, 22.273], [3.462, 4.297, 18.836], [1.191, 1.491, 19.836], [10.241, 6.564, 24.029], [6.631, -0.88, 18.431], [3.964, 5.722, 17.278], [8.494, 2.609, 23.66], [7.977, 8.213, 18.738], [10.241, 3.758, 24.089], [9.927, -0.661, 16.599], [1.493, 2.607, 23.666], [5.09, 3.114, 18.458], [6.741, 1.318, 24.031], [6.748, 2.537, 20.217], [1.493, -1.176, 22.272], [1.494, 4.073, 22.273], [3.241, 1.318, 24.036], [10.244, 5.192, 22.56], [4.984, 6.603, 22.077], [3.066, 8.436, 19.678], [4.991, 4.077, 22.272], [4.703, 0.075, 18.378], [5.659, 6.877, 15.465], [3.582, -1.401, 15.614], [2.67, -0.789, 19.724], [7.67, 8.003, 12.576], [10.376, 8.116, 19.793], [4.951, 1.845, 11.958], [6.298, 4.027, 12.175], [1.94, 5.901, 16.154], [6.432, -0.677, 16.348], [3.591, 4.75, 13.468], [3.323, 5.351, 20.397], [5.336, 8.654, 14.534], [7.032, -0.343, 14.103], [7.052, 0.083, 15.409], [3.683, 3.423, 13.159], [9.577, 6.361, 17.96], [7.403, 3.429, 12.724], [3.126, 5.411, 14.498], [1.618, 6.744, 19.894], [10.237, 4.22, 18.273], [11.023, 1.985, 17.896]]}, "run_times": ["melt and quench of 2 cells with the learned potential PET-MAD, 64 runs (164 atoms): 2,114 to 5,485 s each on 4 vCPUs (AMD EPYC, Intel Xeon).", "r²SCAN relaxation, 128 runs (164 atoms): 118 to 1,173 s each on 16 vCPUs (AMD EPYC, Intel Xeon).", "HSE06 single point, 4 runs (164 atoms): 602 to 1,145 s each on 16 vCPUs (Intel Xeon)."]}